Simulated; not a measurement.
{"formula": "AgGaS2", "space_group": "I-42d", "property": "point defect", "of": {"defect": "Si on Ga's site"}, "method": {"name": "r²SCAN supercell at one k-point, searched from several starting structures in PBEsol, corrected for its size, and set against HSE06's band edges, with the energies of the states that are stable or nearly so from a larger supercell of 96 atoms", "program": "VASP 6.6.1, with our DFT code for the band edges and the permittivity, and pydefect 0.10.1 for the correction", "known_error": "Twenty donors' levels were 0.15 eV from measured ones on average, but the seven deeper than 0.1 eV were 0.4 off and the worst 1.4; formation energies were 0.5 eV off for Schottky and Frenkel pairs, nearly all in halides, and a like calculation of neutral oxygen vacancies was 0.8 eV off; those tests had no larger supercell."}, "notes": ["Charges from +1 to −1 were calculated, in a supercell of 48 atoms whose images lie 10.5 Å apart. There, at one mean-value k-point, away from Γ, VASP relaxed 15 defect structures with PBEsol, and then, with r²SCAN, the best at each charge that the defect held. A relaxation stops, often at its first step in the second functional, once it is predicted to gain under 4 meV more in the first or 8 meV in the second, and that gain is counted. One that runs out of steps may have up to 50 meV left. The size correction (after Kumagai and Oba) uses a static permittivity of 9.0 to 9.1 by axis.", "Only the nearest neighbours are listed, so longer bonds may be left out.", "The remaining notes are on the crystal's structure and ground state.", "r²SCAN puts Cu's and Ag's filled d levels too high, so such a compound's gap is typically 0.6 to 1.1 eV too narrow, and can close."], "values": {"host_band_gap_eV": 2.25, "stable_charges": [1, 0], "transition_levels": [{"charges": "+1/0", "above_valence_band_eV": 2.22, "below_conduction_band_eV": 0.03, "kind": "shallow donor"}], "formation_energy_with_fermi_level_at_valence_band_top_eV": {"+1": -0.74, "0": 1.47, "-1": 4.1}, "formation_energy_with_fermi_level_in_mid_gap_eV": 0.38, "growth_for_these_energies": {"favours_the_defect": "most", "chemical_potentials_from_elements_at_0_K_eV": {"Si": -0.32, "Ga": -0.57}, "in_equilibrium_with": ["elemental Ag", "solid SiS₂ from the Materials Project"]}}, "structure": {"cell": {"a": 5.756, "c": 10.392}, "sites": [["Ag", "4a", 0, 0, 0], ["Ga", "4b", 0, 0, 0.5], ["S", "8d", 0.2893, 0.25, 0.125]], "relaxed_in": "r²SCAN", "starting_structure": "a calculated one from the Materials Project"}, "ground_state": {"method": "r²SCAN", "program": "our DFT code", "energy_above_hull_meV_per_atom": 0, "magnetic_order": "none"}, "notes_on_the_results": {"notes": ["Aligned by the mean electrostatic potential, HSE06's valence-band top lies 0.49 eV below r²SCAN's, and its conduction-band bottom 0.22 eV above r²SCAN's, whose gap is 1.54 eV with the supercell's settings. Unless it is said below, a deep level stays put while those edges move, so its depth changes by that edge's shift.", "With r²SCAN, VASP also relaxed the states that are stable or nearly so in a larger supercell, of 96 atoms whose images lie 13.2 Å apart, and corrected them likewise. That changed their energies by +0.02 eV at +1. The results include those changes, while the structures and any other state's energy are the first cell's. Counting from the valence-band top, the first cell alone gave (+1/0) shallow, about 0.032 eV from the conduction-band bottom by a hydrogen-like model.", "The level (+1/0) is shallow: no deeper state of its electron was found by a search that began in PBEsol, and a hydrogen-like model with a calculated band mass of 0.19 free-electron masses binds it by roughly 0.032 eV. No negative state was found to be stable in the gap (though the crossing (+1/−1) lies only 0.17 eV inside the conduction band).", "At a charge of +1, it has 4 S at 2.15 Å, where Ga had 4 S at 2.29 Å.", "At a charge of −1 it or the atoms near it can rearrange, but the best such structure that was found misses being stable by 0.38 eV where it comes nearest: it has 3 S at 2.28 Å and 1 Ag at 2.65 Å, where Ga had 4 S at 2.29 Å (of which 1 S is now 3.67 Å away), and lies 1.6 Å off the site.", "With the Fermi level less than 0.74 eV above the valence-band top its energy is below zero, so it would form until it had pushed the Fermi level back.", "The remaining notes are on the crystal's structure and ground state.", "The crystal's relaxation began in space group Cc with 8 atoms in the primitive cell, and ended within 0.03 Å of the higher symmetry of space group I-42d."]}, "run_times": {"this_property": ["Our DFT code, r²SCAN single point, 2 runs (8 atoms): 5 s (60 k-points) and 11 s (245 k-points) on 4 vCPUs (AMD EPYC).", "Our DFT code, HSE06 single point with band energies (8 atoms, 60 k-points, bands at 5 k-points): 75 s on 16 vCPUs (AMD EPYC).", "Our DFT code, r²SCAN single point with band energies (8 atoms, 5×5×5 k-mesh, bands at 4 k-points): 12 s on 4 vCPUs (AMD EPYC).", "Our DFT code, r²SCAN DFPT Γ-point phonons, permittivity and Born charges with their ground state (8 atoms, 100 k-points, further k-points of its own for the field's response): 51 s on 16 vCPUs (AMD EPYC).", "pydefect, finite-size charge corrections, 21 runs: 2 to 3 s each on 4 vCPUs (AMD EPYC), summing to 55 s.", "Its runs, timed or not, include those on the perfect crystal, and any on an element, but not those behind its hull of competing phases."]}}